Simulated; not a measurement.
{"formula": "CaBiTaO5", "space_group": "Pbca", "property": "orbital make-up of the electronic states", "method": {"name": "r²SCAN, with Löwdin's projections of the states", "program": "our DFT code", "known_error": "In our tests on 61 crystals, our DFT code and VASP agreed within 0.05 eV on a centre and 1 point on a share nine times in ten, but another choice of orbitals often changes a share by 10 to 60% of itself, and typically moves a centre by 0.1 eV, or by 0.3 for an early metal's d and 0.7 for a metal's p."}, "notes": ["Our DFT code projects the states on free atoms' orbitals, made orthogonal by Löwdin's method, and our own script averages over energy, so counts and shares are approximate.", "A shell's centre is the mean energy of the middle 80% of its filled states, over all its element's atoms, and its marks are the means around their 10% and 90% points. Its count includes its share of the bonds, so a formally empty shell has one too.", "What a shell has below the lowest energy that is counted, as in the 2s bands of N, O and F, is left out, so its count can be short.", "Energies are from the valence-band top, and states are counted down to −12 eV, or −17 for Bi 6s. A shell may have gaps between its marks, so its centre is a mean and needn't be a level. Weight in a distant band can pull a mark far out, and the centre too.", "The shares of the highest filled and the lowest empty state are means over any states that are degenerate with them. Those within 0.3 eV can differ, since a flatter band nearby can outweigh that state.", "The rest of the states lies in shells that aren't named, such as most elements' outer s, or in no orbital, as between the atoms. Most metals' empty p shells aren't projected on, so their neighbours' counts and shares take in part of that weight.", "The empty d shell of Ca is projected on for the shares, and not for the counts.", "The d shell of Ca is wide enough to take in part of the neighbours' states, so its weight in the filled states can be too high.", "These states are calculated without spin–orbit coupling, which would split Bi 6p and Ta 5d.", "The remaining notes are on the crystal's structure and ground state.", "With spin–orbit coupling a gap in r²SCAN is usually too narrow, so it needn't be nearer the real one than the gap without."], "caution": "The crystal's structure or ground state is in some doubt; see the notes after the results.", "values": {"filled_shells": {"Bi 6s": {"electrons_per_atom": 1.7, "centre_eV": -7.8, "lower_mark_eV": -9.6, "upper_mark_eV": -0.6}, "Bi 6p": {"electrons_per_atom": 1.4, "centre_eV": -3.3, "lower_mark_eV": -4.7, "upper_mark_eV": -0.9}, "Ta 5d": {"electrons_per_atom": 2.4, "centre_eV": -3.56, "lower_mark_eV": -4.6, "upper_mark_eV": -1.8}, "O 2p": {"electrons_per_atom": 5.0, "centre_eV": -2.23, "lower_mark_eV": -4.3, "upper_mark_eV": -0.6}}, "shares_within_0.3_eV_of_the_valence_band_top_percent": {"O 2p": 79, "Bi 6s": 11, "Bi 6p": 5, "Ta 5d": 2, "Ca 3d": 1, "the rest": 2}, "shares_within_0.3_eV_of_the_conduction_band_bottom_percent": {"Bi 6p": 61, "O 2p": 8, "Ta 5d": 4, "Ca 3d": 1, "the rest": 25}, "shares_of_the_highest_filled_state_percent": {"O 2p": 78, "Bi 6s": 11, "Bi 6p": 6, "Ta 5d": 2, "Ca 3d": 1, "the rest": 2}, "shares_of_the_lowest_empty_state_percent": {"Bi 6p": 60, "O 2p": 5, "Ta 5d": 2, "Ca 3d": 1, "the rest": 31}}, "structure": {"cell": {"a": 5.482, "b": 16.082, "c": 10.413}, "sites": [["Ca", "8c", 0.0257, 0.069, 0.1342], ["Bi", "8c", 0.0431, 0.7434, 0.145], ["Ta", "8c", 0.0313, 0.5748, 0.8825], ["O", "8c", 0.0911, 0.1758, 0.6918], ["O", "8c", 0.222, 0.6387, -0.0047], ["O", "8c", 0.2158, 0.031, 0.5084], ["O", "8c", 0.2534, 0.5232, 0.7646], ["O", "8c", 0.2461, 0.6683, 0.2761]], "relaxed_in": "r²SCAN", "starting_structure": "a calculated one from the Alexandria database"}, "ground_state": {"method": "r²SCAN", "program": "our DFT code", "energy_above_hull_meV_per_atom": 30, "magnetic_order": "none"}, "notes_on_the_results": {"notes": ["The remaining notes are on the crystal's structure and ground state.", "The ground state's band edges weren't searched for again with spin–orbit coupling, so its gap with that may be too wide.", "Without spin–orbit coupling, a wide gap in r²SCAN of an oxide of Bi is typically within about 10% of the measured edge of absorption."]}, "run_times": {"this_property": ["Our DFT code, r²SCAN single point with density of states, 2 runs (64 atoms, 45 k-points, 240-point k-mesh for the density of states): 3.1 to 6.8 min each on 16 vCPUs.", "Of these, the runs added for the analysis of the shells (methods run: r²SCAN) used 1.8 vCPU-hours.", "Of these, the runs added for the analysis of the band edges (methods run: r²SCAN) used 50 vCPU-minutes.", "A calculation may also rest on runs that weren't added for it."]}}